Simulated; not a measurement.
{"formula": "Y4Hf3O12", "space_group": "P-1", "property": "surface energy and band edges", "of": {"face": "(0 1 -1)", "termination": "2 O, with O at 0.11 Å beneath it as cut"}, "method": {"name": "r²SCAN on a slab, with HSE06 for the band edges that are marked so", "program": "dft", "known_error": "In our tests on ten faces, ionisation energies were on average 0.4 eV off in HSE06 and 0.8 in r²SCAN, and up to 1.1 and 1.7 too low (MgO), and seven faces' affinities 0.3 and 0.4 eV off on average, and up to 0.9 and 1.2; the surface energy is untested."}, "notes": ["The band edges are the crystal's own, and leave out the face's states in the gap.", "The cut breaks 7.3 Hf–O (2.08 to 2.21 Å) and 7.3 Y–O (2.20 to 2.58 Å) bonds per nm², for the two new faces together.", "The slab is bare and stoichiometric. A learned potential (PET-OMat) chose its cut and starting positions, from which r²SCAN relaxed it, with its middle held. A reconstruction may have been missed.", "The values leave out spin–orbit coupling.", "The remaining notes are on the crystal's structure and ground state.", "The gap in r²SCAN is typically 20 to 30% too narrow, by our tests."], "caution": "The crystal's structure or ground state is in some doubt; see the notes after the results.", "values": {"surface_energy_J_per_m2": 1.07, "ionisation_energy_eV": 6.8, "electron_affinity_eV": 1.75, "ionisation_energy_hse06_eV": 7.53, "electron_affinity_hse06_eV": 1.41, "gap_at_face_eV": 4.28, "filled_surface_states_above_valence_top_eV": 0.6, "empty_surface_states_below_conduction_bottom_eV": 0.17, "tensile_surface_stress_averaged_over_directions_N_per_m": 2.5, "outer_atoms_move_out_from_slab_middle_A": {"O": {"least": -0.1, "greatest": 0.01}}}, "structure": {"cell": {"a": 6.336, "b": 6.432, "c": 12.714, "alpha": 99.26, "beta": 99.21, "gamma": 99.31}, "sites": [["Y", "2i", 0.1139, 0.1332, 0.4016], ["Y", "2i", 0.1909, 0.3888, 0.6822], ["Y", "2i", 0.2045, 0.3902, 0.1815], ["Y", "2i", 0.358, 0.6951, 0.9483], ["Hf", "2i", 0.1073, 0.1426, 0.9055], ["Hf", "2i", 0.3525, 0.6708, 0.4476], ["Hf", "2i", 0.4911, 0.9929, 0.7467], ["O", "2i", 0.0647, 0.8337, 0.9622], ["O", "2i", 0.0698, 0.4129, 0.8426], ["O", "2i", 0.0916, 0.8182, 0.4615], ["O", "2i", 0.0952, 0.4338, 0.343], ["O", "2i", 0.1796, 0.0545, 0.7165], ["O", "2i", 0.1851, 0.0328, 0.2039], ["O", "2i", 0.3132, 0.402, 0.028], ["O", "2i", 0.3287, 0.423, 0.534], ["O", "2i", 0.4223, 0.076, 0.9046], ["O", "2i", 0.4263, 0.7005, 0.2944], ["O", "2i", 0.4273, 0.6835, 0.7783], ["O", "2i", 0.476, 0.1161, 0.4106]], "relaxed_in": "r²SCAN", "starting_structure": "a guess, made by putting other elements into another crystal's structure, and relaxing or resizing it with learned potentials", "slab": {"atoms": 114, "thickness_A": 18.1, "surface_cell": {"a": 6.34, "b": 13.29, "gamma": 76.6}}}, "ground_state": {"method": "r²SCAN", "program": "dft", "energy_above_hull_meV_per_atom": 10, "magnetic_order": "none"}, "notes_on_the_results": {"notes": ["Another cut of this face gives 1.08 J/m².", "The remaining notes are on the crystal's structure and ground state.", "The crystal lies 10 meV per atom above another structure of this formula, one from our own calculations in space group P-1 too but with its atoms arranged differently."]}, "run_times": {"this_property": ["The learned potential PET-OMat, first guess at the structure, which DFT may not use (38 atoms): 11 s on 4 vCPUs (AMD EPYC).", "The learned potential PET-OMat, screening and relaxations of candidate slabs, 4 runs: from 88 s (at most 128 atoms, 1 face) to 8.1 min (at most 128 atoms, 12 faces) on 16 vCPUs, summing to 17 min.", "r²SCAN relaxation in a fixed cell, 8 runs (cell with vacuum): from 21 s (38 atoms, 9 k-points, 7 steps) to 2.8 min (228 atoms, 2 k-points, 5 steps) on 16 vCPUs, summing to 10 min.", "r²SCAN single point, 14 runs: from 14 s (76 atoms, 2 k-points, cell with vacuum) to 3.6 min (228 atoms, 6 k-points, cell with vacuum) on 16 vCPUs, summing to 12 min.", "r²SCAN single point (38 atoms, 4 k-points, cell with vacuum): 23 s on 4 vCPUs (AMD EPYC).", "r²SCAN single point with band energies, 5 runs: from 12 s (38 atoms, 18 k-points, bands at 1 k-point) to 9.0 min (228 atoms, 6 k-points, bands at 14 k-points, cell with vacuum) on 16 vCPUs, summing to 15 min.", "r²SCAN single point with band energies (38 atoms, 12 k-points, bands at 1 k-point): 22 s on 4 vCPUs (AMD EPYC).", "HSE06 single point with band energies (38 atoms, 12 k-points, bands at 6 k-points): 51 s on 16 vCPUs (Intel Xeon).", "HSE06 single point, 4 runs (cell with vacuum): from 31 s (38 atoms, 4 k-points) to 6.5 min (152 atoms, 2 k-points) on 16 vCPUs (AMD EPYC), summing to 9.8 min.", "Together these used 17 vCPU-hours.", "These runs were for 4 cuts of its faces together."]}}